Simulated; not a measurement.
{"formula": "ZnWO4", "space_group": "C2/c", "property": "band gap", "method": {"name": "HSE06, without phonons or spin–orbit coupling, but for the values that name the coupling", "program": "dft"}, "notes": ["HSE06's band edges were sought on its k-mesh, at points where the ground state's bands lie at or near their edges, and where its own levels pointed to a narrower gap. So a place that symmetry doesn't fix is usually taken from those bands, and is only rough.", "The change that spin–orbit coupling makes to the gap is from HSE06 made self-consistent with it.", "Coordinates of k are in the reciprocal axes of the conventional cell."], "caution": "The crystal's structure or ground state is in some doubt; see the notes after the results.", "values": {"band_gap_eV": 4.7, "gap_type": "indirect", "valence_top_at": "near k = (0.55, 0.99, −0.36)", "conduction_bottom_at": "Γ", "least_direct_gap_eV": 5.0, "least_direct_gap_at": "Γ", "band_gap_with_spin_orbit_eV": 4.69, "least_direct_gap_with_spin_orbit_eV": 5.0}, "structure": {"cell": {"a": 6.424, "b": 12.383, "c": 4.757, "beta": 131.7}, "sites": [["Zn", "4e", 0, 0.119, 0.25], ["W", "4e", 0, 0.5914, 0.25], ["O", "8f", 0.2251, 0.4551, 0.2557], ["O", "8f", 0.2282, 0.3222, 0.7672]], "relaxed_in": "r²SCAN+rVV10", "starting_structure": "a calculated one from the Alexandria database"}, "ground_state": {"method": "r²SCAN+rVV10", "program": "dft", "energy_above_hull_meV_per_atom": 67, "band_gap_eV": 3.52, "band_gap_with_spin_orbit_eV": 3.51, "magnetic_order": "none"}, "notes_on_the_results": {"notes": ["The remaining notes are on the crystal's structure and ground state.", "The crystal lies 67 meV per atom above another structure of this formula, a measured one (COD 1520641) in space group P2/c."], "on_the_method": {"known_error": "In our tests on 35 oxides of early transition metals to which it gave over 4 eV, HSE06's gap was always wider than the measured one, mostly an edge of absorption, by 1.0 eV on average."}}, "run_times": {"this_property": ["HSE06 single point with band energies, 2 runs (12 atoms): 12 s (32 k-points, bands at 1 k-point) and 17 s (45 k-points, bands at 6 k-points) on 16 vCPUs (AMD EPYC).", "HSE06+SOC single point with band energies (12 atoms, 32 k-points, bands at 1 k-point): 67 s on 16 vCPUs (AMD EPYC).", "Together these used 26 vCPU-minutes."]}}